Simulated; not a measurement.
{"formula": "LaAg2TeO6", "space_group": "P2_1/c", "property": "orbital make-up of the electronic states", "method": {"name": "r²SCAN, with Löwdin's projections of the states", "program": "our DFT code", "known_error": "In our tests on 61 crystals, our DFT code and VASP agreed within 0.05 eV on a centre and 1 point on a share nine times in ten, but another choice of orbitals often changes a share by 10 to 60% of itself, and typically moves a centre by 0.1 eV, or by 0.3 for an early metal's d and 0.7 for a metal's p."}, "notes": ["Our DFT code projects the states on free atoms' orbitals, made orthogonal by Löwdin's method, and our own script averages over energy, so counts and shares are approximate.", "A shell's centre is the mean energy of the middle 80% of its filled states, over all its element's atoms, and its marks are the means around their 10% and 90% points. Its count includes its share of the bonds, so a formally empty shell has one too.", "What a shell has below the lowest energy that is counted, as in the 2s bands of N, O and F, is left out, so its count can be short.", "Energies are from the Fermi level, and states are counted down to −12 eV, or −17 for Te 5s. A shell may have gaps between its marks, so its centre is a mean and needn't be a level. Weight in a distant band can pull a mark far out, and the centre too.", "Densities of states are of both spins, and are converged to about 5%, except beside narrow peaks and in dips. Those at the Fermi level are averaged over about 0.1 eV, so beside a steep edge they take in its tail.", "The rest of the states lies in shells that aren't named, such as most elements' outer s, or in no orbital, as between the atoms. Most metals' empty p shells aren't projected on, so their neighbours' counts and shares take in part of that weight.", "The d shell of La is wide enough to take in part of the neighbours' states, so its weight in the filled states and at the Fermi level can be too high.", "The f shell of La is empty in the free atom, so its count is mixed in from other states, and its weight in the filled states and at the Fermi level depends much on the projection.", "These states are calculated without spin–orbit coupling, which would split Te 5p.", "The remaining notes are on the crystal's structure and ground state.", "Without a U, r²SCAN can turn an insulating oxide or halide with moments into a metal.", "r²SCAN can give a metal moments that are too large, or that the real one lacks, and can choose the wrong order."], "caution": "The crystal's structure or ground state is in some doubt; see the notes after the results.", "values": {"filled_shells": {"Ag 4d": {"electrons_per_atom": 9.7, "centre_eV": -2.48, "lower_mark_eV": -4.1, "upper_mark_eV": -0.9}, "La 5d": {"electrons_per_atom": 1.2, "centre_eV": -3.82, "lower_mark_eV": -6.5, "upper_mark_eV": -1.6}, "La 4f": {"electrons_per_atom": 0.2, "centre_eV": -2.52, "lower_mark_eV": -5.2, "upper_mark_eV": -0.9}, "Te 5s": {"electrons_per_atom": 0.7, "centre_eV": -9.74, "lower_mark_eV": -11.4, "upper_mark_eV": -9.1}, "Te 5p": {"electrons_per_atom": 1.2, "centre_eV": -5.95, "lower_mark_eV": -6.4, "upper_mark_eV": -3.8}, "O 2p": {"electrons_per_atom": 4.9, "centre_eV": -3.11, "lower_mark_eV": -5.9, "upper_mark_eV": -0.9}}, "states_at_the_fermi_level_per_eV_per_atom": 0.21, "mean_states_per_eV_per_atom_in_ranges_from_the_fermi_level": {"−1.5 to 0 eV": 0.69, "−0.3 to 0 eV": 0.37, "0 to 0.3 eV": 0.25, "0 to 1.5 eV": 0.067}, "shares_at_the_fermi_level_percent": {"O 2p": 54, "Ag 4d": 42, "La 5d": 1, "the rest": 2}, "states_at_the_fermi_level_per_eV_per_atom_of_its_element": {"Ag 4d": 0.44, "La 5d": 0.018, "La 4f": 0.008, "Te 5s": 0.001, "Te 5p": 0.008, "O 2p": 0.19}}, "structure": {"cell": {"a": 5.606, "b": 5.925, "c": 9.893, "beta": 123.61}, "sites": [["Ag", "4e", 0.2481, 0.0548, 0.7349], ["La", "2a", 0, 0, 0], ["Te", "2d", 0.5, 0, 0.5], ["O", "4e", 0.1561, 0.0839, 0.2875], ["O", "4e", 0.2785, 0.6833, 0.0486], ["O", "4e", 0.4245, 0.2459, 0.094]], "relaxed_in": "r²SCAN", "starting_structure": "a calculated one from the Alexandria database"}, "ground_state": {"method": "r²SCAN", "program": "our DFT code", "energy_above_hull_meV_per_atom": 72, "magnetic_order": "ferromagnetic", "kind_of_order_is_decided_in_this_method": false}, "notes_on_the_results": {"notes": ["Within 1.5 eV of the Fermi level the density of states, per eV and atom and averaged over about 0.1 eV, is highest (0.95) at the lower end of that range. Within 1.5 eV of the Fermi level it is lowest (0.000) at +1.30 eV.", "The remaining notes are on the crystal's structure and ground state.", "The magnetic order is undecided, since the lowest states are too close to rank with confidence."]}, "run_times": {"this_property": ["Our DFT code, r²SCAN single point with density of states (20 atoms, 210 k-points, 1,056-point k-mesh for the density of states, spin-polarised): 2.3 min on 16 vCPUs (AMD EPYC)."]}}